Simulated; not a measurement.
{"formula": "Sr2Zn3Al4Sn", "space_group": "P-4m2", "property": "optical response and colour of a metal", "method": {"name": "r²SCAN", "program": "dft", "known_error": "In our tests on 21 metals, its reflectance near 633 nm missed the measured one by 4 percentage points in the median, but by 19 to 28 in copper, TiN and AuAl₂, and in an earlier test by 38 in VN."}, "notes": ["The spectrum is that of independent particles, without local fields or spin–orbit coupling. The free electrons' damping isn't calculated, but taken as 0.1 eV. The transitions between bands are smeared by 0.1 eV, and their lifetimes, which would smooth peaks and dips, are left out.", "A reflectance is a flat surface's at normal incidence, and the colour is that of its mirror reflection in daylight. They and ε are means over polarisations. The film is free-standing and has that mean ε, and the sunlight is AM1.5G. The sphere is far smaller than the wavelength, and a value for a range is a mean over photon energy.", "The lowest plasmon is taken as the first energy at which ε₁ rises through zero with an ε₂ under 2, or under 5 if that zero is sharp. The strongest peak of energy loss can lie far higher. Over 8 eV ε₁ often grazes zero, so the plasmon can be many eV wide, and another zero could have counted. Its energy hasn't been tested against measurement."], "values": {"unscreened_plasma_energy_of_free_electrons_eV": 4.49, "least_unscreened_plasma_energy_over_polarisations_eV": 2.16, "polarisation_of_plasmon_and_onset": "across c", "lowest_plasmon_eV": 12.55, "interband_onset_eV": null, "reflectance_percent": {"450 nm": 61, "550 nm": 57, "633 nm": 59, "650 nm": 58}, "permittivity_at_633_nm": {"ε1": 2.3, "ε2": 31}, "interband_ε2": {"0.5 eV": 45, "0.75 eV": 30, "1 eV": 20, "1.25 eV": 20, "1.5 eV": 19, "2 eV": 29, "3 eV": 20, "5 eV": 5.4}, "colour_CIELAB": {"L*": 81, "a*": 2, "b*": -3, "C*": 4}, "sunlight_absorbed_by_an_opaque_piece_percent": 40, "daylight_through_a_10_nm_film_percent": 16, "width_of_hyperbolic_range_eV": 0.0, "absorption_of_a_small_sphere_in_water_um2_per_um3": {"400 to 700 nm": 10, "700 to 1350 nm": 5.5}, "mean_interband_ε2_from_800_to_2500_nm": 25}, "structure": {"cell": {"a": 4.349, "c": 11.427}, "sites": [["Sr", "2g", 0, 0.5, 0.2583], ["Zn", "1a", 0, 0, 0], ["Zn", "2g", 0, 0.5, 0.6308], ["Al", "1c", 0.5, 0.5, 0.5], ["Al", "1d", 0, 0, 0.5], ["Al", "2g", 0, 0.5, 0.8533], ["Sn", "1b", 0.5, 0.5, 0]], "relaxed_in": "r²SCAN", "starting_structure": "a calculated one from the Alexandria database"}, "ground_state": {"method": "r²SCAN", "program": "dft", "energy_above_hull_meV_per_atom": 55, "magnetic_order": "none"}, "notes_on_the_results": {"notes": ["The free electrons' plasma energy is 4.49 eV (5.3 across c and 2.2 along c). The plasmon is given for light polarised across c, where the crystal conducts best. That polarisation's ε₁ first rises through zero at 1.38 eV, but with an ε₂ of 15 that is too damped to count as a plasmon. The lowest zero that is sharp, or has little loss, is the plasmon at 12.55 eV.", "Up to 8 eV, the mean ε₂ of the transitions between bands has a local peak of 31 at 1.9 eV. For light polarised across c, the ε₂ of the transitions between bands is already over 1 at 0.3 eV, the lowest energy that is looked at, so no onset is given. A clear window, in which it stays under 1 just above the plasmon, is looked for only where the plasmon lies under 5 eV.", "At 633 nm, depending on the polarisation, it reflects 61% across c and 56% along c, a contrast of 5 points.", "Between 0.5 and 5 eV, a small sphere of it in water absorbs with its most prominent peak at 1.40 eV, where its cross-section for each volume is 7.5 μm² per μm³ and ε is 0.85 + 15i for the polarisation that absorbs most. By 5 eV that cross-section has risen further, to 85. The sphere's plasmon needs ε₁ near −3.5 and a small ε₂.", "From 0.52 eV to 1.37 eV, ε₁ is negative for one polarisation and positive for another, and that is the widest of several such stretches. But to count as hyperbolic it has to be larger in size than ε₂ in both, and no such range is 0.05 eV wide. Within that stretch it comes nearest at 1.00 eV, where ε is −18 + 21i across c and 17 + 25i along c."]}, "run_times": {"this_property": ["r²SCAN single point with independent-particle optics (10 atoms, 294 k-points, 147-point k-mesh for the optics, 114 bands, k·p interpolation between the k-points): 1.8 min on 4 vCPUs (AMD EPYC)."]}}